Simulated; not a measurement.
{"formula": "Ni2GeTe", "space_group": "Pmmn", "property": "electric field gradients and quadrupole couplings", "method": {"name": "r²SCAN", "program": "our DFT code", "known_error": "In our tests on 74 crystals, 83 quadrupole couplings of various elements lay typically 10% from the measured ones, and within 25% four times in five, though small ones can be far off."}, "notes": ["The gradients are for atoms at rest. Vzz is the tensor's principal value of largest size. A coupling is the size of eQVzz/h, for the isotope's tabulated quadrupole moment Q (Stone, IAEA, INDC(NDS)-0833, 2021).", "Spin–orbit coupling is left out, which can move the gradients at and beside Te. In our tests it moved some heavy elements' by next to nothing, and Bi's in Bi₂Se₃ by over half.", "The gradient at Ni is less sure than the known error says. In our repeats of gradients over 0.3 × 10²¹ V/m² that passed our other checks, our DFT code's and VASP's sizes differed by over a quarter at 17 of 48 sites of Ni and 12 of 44 of Ir, against 4% of all others."], "caution": "Some of these results are doubtful; see the notes after them.", "values": {"sites": {"Ni": {"Vzz_1e21_V_per_m2": -2.1, "asymmetry": 0.75, "isotope": "61Ni", "quadrupole_coupling_size_MHz": 8.21, "highest_NQR_line_MHz": 4.48}, "Ge": {"Vzz_1e21_V_per_m2": 5.39, "asymmetry": 0.85, "Vzz_axis": "along b", "isotope": "73Ge", "quadrupole_coupling_size_MHz": 25.6, "highest_NQR_line_MHz": 4.0}, "Te": {"Vzz_1e21_V_per_m2": -5.12, "asymmetry": 0.26}}}, "structure": {"origin_choice": 2, "cell": {"a": 3.845, "b": 5.068, "c": 6.527}, "sites": [["Ni", "4e", 0.25, 0.507, 0.2302], ["Ge", "2a", 0.25, 0.25, 0.9195], ["Te", "2b", 0.25, 0.75, 0.5995]], "relaxed_in": "r²SCAN", "starting_structure": "a calculated one from the Open Quantum Materials Database"}, "ground_state": {"method": "r²SCAN", "program": "our DFT code", "energy_above_hull_meV_per_atom": 85, "magnetic_order": "none"}, "notes_on_the_results": {"notes": ["By Löwdin's projections, Ge's p orbital along the axis of Vzz holds 0.91 electrons, and the two across it 1.00 each on average. These counts move charge from anions to cations, so they compare only between sites with like neighbours, and to about 0.03 electron. In our tests an imbalance of under 0.2 electron followed the gradient poorly.", "At Ni and Te, a coarser mesh of k-points may change the gradient by up to a quarter, or by 0.04 × 10²¹ V/m² where it is small.", "Where the asymmetry is near 1, Vzz's sign and axis say little.", "The remaining notes are on the crystal's structure and ground state.", "The crystal's relaxation began in space group P2_1/m with 8 atoms in the primitive cell, and ended within 0.03 Å of the higher symmetry of space group Pmmn."]}, "run_times": {"this_property": ["Our DFT code, r²SCAN single point with electric field gradients, 2 runs (8 atoms): 21 s (1,386 k-points) and 44 s (2,970 k-points) on 16 vCPUs (AMD EPYC).", "Our DFT code, r²SCAN single point (8 atoms, 700 k-points): 17 s on 16 vCPUs (AMD EPYC).", "Together these used 22 vCPU-minutes."]}}